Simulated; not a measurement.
{"formula": "CN", "space_group": "Pnnm", "property": "Seebeck coefficient against doping and temperature", "of": {"carriers": "electrons"}, "method": {"name": "Boltzmann equation at a constant relaxation time, on HSE06's bands with spin–orbit coupling, as our own script fitted them to its levels and r²SCAN's", "program": "The DFT code and BoltzTraP2 26.3.1", "known_error": "In our only tests with gaps over 1 eV in r²SCAN, on three oxides and TiCoSb, whose gaps reach 2.2 eV, it fell short of all 14 measured coefficients, typically by a third."}, "notes": ["BoltzTraP2 interpolated the bands from 489 k-points that symmetry leaves distinct, and misses further points near the edges by about 1 meV.", "Each mass is that of one parabolic band with as many electrons and the same conductivity or Seebeck coefficient.", "The values without an axis are for grains of all orientations side by side.", "While one sign of carrier conducts, the coefficient depends on how the relaxation time changes with energy, and not on its length. The second set of values has scattering in proportion to the density of states, which in doped crystals missed measurements by more, nearly always falling short, and sometimes had the wrong sign.", "Doping only moves the Fermi level in the static crystal's bands, which is crude at 10²¹ per cm³. Phonon drag and polarons are left out, and whether the crystal can be so doped or so heated isn't calculated.", "The remaining notes are on the crystal's structure and ground state.", "The gap in r²SCAN is typically 20 to 30% too narrow, by our tests."], "caution": "Some of these results are doubtful; see the notes after them.", "values": {"net_doping_per_cm3": [1e+18, 1e+19, 1e+20, 1e+21], "seebeck_coefficient_microvolt_per_K": {"300 K": [-625, -427, -231, -67], "600 K": [-699, -501, -304, -119], "900 K": [-743, -545, -348, -158]}, "seebeck_coefficient_with_scattering_by_density_of_states_microvolt_per_K": {"300 K": [-600, -403, -210, -55], "600 K": [-675, -477, -280, -99], "900 K": [-715, -517, -319, -128]}, "seebeck_coefficient_by_axis_microvolt_per_K": {"a": {"300 K": [-651, -453, -257, -84], "600 K": [-729, -531, -333, -140], "900 K": [-772, -574, -375, -180]}, "b": {"300 K": [-619, -421, -225, -62], "600 K": [-690, -492, -295, -110], "900 K": [-731, -533, -335, -144]}, "c": {"300 K": [-628, -430, -234, -69], "600 K": [-703, -505, -308, -124], "900 K": [-750, -552, -354, -166]}}, "conductivity_over_relaxation_time_1e18_per_ohm_m_s": {"300 K": [0.029, 0.29, 2.9, 29], "600 K": [0.029, 0.29, 2.9, 29], "900 K": [0.029, 0.29, 2.9, 29]}, "conductivity_over_relaxation_time_by_axis_1e18_per_ohm_m_s": {"a": {"300 K": [0.0083, 0.083, 0.87, 12], "600 K": [0.011, 0.11, 1.1, 13], "900 K": [0.012, 0.12, 1.2, 14]}, "b": {"300 K": [0.049, 0.49, 4.9, 45], "600 K": [0.047, 0.47, 4.7, 44], "900 K": [0.044, 0.44, 4.4, 42]}, "c": {"300 K": [0.028, 0.28, 2.9, 30], "600 K": [0.029, 0.29, 2.9, 30], "900 K": [0.03, 0.3, 3.0, 30]}}, "fermi_level_above_the_conduction_band_bottom_eV": {"300 K": [-0.13, -0.07, 0.0, 0.13], "600 K": [-0.3, -0.18, -0.06, 0.12], "900 K": [-0.49, -0.31, -0.13, 0.1]}, "conductivity_mass_in_electron_masses": {"300 K": [0.99, 0.98, 0.98, 0.97], "600 K": [0.98, 0.98, 0.97, 0.97], "900 K": [0.98, 0.98, 0.98, 0.98]}, "seebeck_mass_in_electron_masses": {"300 K": [2.8, 2.8, 2.7, 2.3], "600 K": [2.5, 2.5, 2.4, 2.2], "900 K": [2.3, 2.3, 2.3, 2.2]}, "highest_power_factor_over_relaxation_time_1e10_W_per_m_K2_s": {"300 K": 18, "600 K": 43, "900 K": 71}, "doping_at_that_power_factor_per_cm3": {"300 K": 3e+20, "600 K": 7e+20, "900 K": 1e+21}, "seebeck_coefficient_at_that_power_factor_microvolt_per_K": {"300 K": -152, "600 K": -150, "900 K": -158}, "gap_of_these_bands_eV": 5.22}, "structure": {"cell": {"a": 3.933, "b": 5.293, "c": 2.363}, "sites": [["C", "4g", 0.0493, 0.1458, 0], ["N", "4g", 0.2572, 0.6917, 0]], "relaxed_in": "r²SCAN", "starting_structure": "a calculated one from the Materials Cloud three-dimensional crystals database, as copied in the data set Massive Atomic Diversity"}, "ground_state": {"method": "r²SCAN", "program": "dft", "energy_above_hull_meV_per_atom": 405, "magnetic_order": "none"}, "notes_on_the_results": {"notes": ["The bands are r²SCAN's, corrected by a fit to HSE06's own levels at 76 k-points. Near the edges the fit misses a point that is left out of it by about 1 meV, on average.", "The bands have a gap of 5.22 eV, against a gap of 4.13 eV in r²SCAN with spin–orbit coupling.", "Within 0.3 eV of their bottom, the conduction bands have minima at the zone-boundary point k = (0, 0.5, 0.5) (one valley, shared by 2 bands). Here k is in the reciprocal axes of the conventional cell. Valleys with a barrier of under 15 meV between them count as one.", "The highest power factor is sought among the dopings of 10¹⁷ to 10²¹ per cm³ that give the coefficient the carriers' own sign, and leave the Fermi level within 0.5 eV of the gap. At 900 K it is still rising at one of those limits."]}, "run_times": {"this_property": ["r²SCAN+SOC single point with band energies, 3 runs (8 atoms, 168 k-points): from 10 s (bands at 144 k-points) to 12 s (bands at 181 k-points) on 16 vCPUs (Intel Xeon), summing to 32 s.", "r²SCAN+SOC single point with band energies, 3 runs (8 atoms, 168 k-points): from 10 s (bands at 4 k-points) to 12 s (bands at 28 k-points) on 4 vCPUs (Intel Xeon), summing to 32 s.", "Gaussian-process model of a hybrid's correction to the bands, 3 runs: 1 to 2 s each on 4 vCPUs (Intel Xeon), summing to 4 s.", "HSE06+SOC single point with band energies, 2 runs (8 atoms, 108 k-points, light settings): 16 s (bands at 28 k-points) and 22 s (bands at 20 k-points) on 16 vCPUs (Intel Xeon).", "BoltzTraP2, band interpolation and Boltzmann transport (8 atoms, 5 bands, 489 irreducible k-points): 10 s on 4 vCPUs (Intel Xeon).", "BoltzTraP2, band interpolation and search for valleys (8 atoms, 5 bands, 489 irreducible k-points): 6 s on 4 vCPUs (Intel Xeon).", "Together these used 22 vCPU-minutes."]}}